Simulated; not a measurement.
{"series": "CHCHCCH2O*, on the clean faces of conductors", "what_changes": "the face", "about": "These values are gathered from the members' own records, and the series may have further members that aren't given here. A pair of members is compared in the methods that have both. The methods disagree on it if two put it in opposite orders, each by more than any stated margin, and it's otherwise too close to tell if one is within that margin. Signs are counted likewise. A percentage is null where the mean size is within the margin. Agreement between methods doesn't show that they're right.", "quantities": [{"quantity": "the energy of 4 CH4(g) + H2O(g) → CHCHCCH2O* + 7 H2(g), in eV", "methods_and_checks": ["Plane-wave PAW DFT. rev-vdW-DF2 made the structures and vibrations, from starts that learned potentials proposed, and r²SCAN+rVV10, optB88-vdW and RPBE are single points on those structures. optB88-vdW is close kin to rev-vdW-DF2, so their agreement shows little, and RPBE has no dispersion, so it binds large fragments too weakly. A star marks what is adsorbed. Each fragment is alone in its cell on a clean face, where a film that grows is crowded and rough. Energies are electronic, with no zero-point energy unless they say so. Against 9 binding energies of H, O and small molecules on Ru, Rh and Ir, derived from measurements, the mean absolute error was 0.33 eV (29% of the mean size) in rev-vdW-DF2, 0.49 (43%) in r²SCAN+rVV10, 0.33 (29%) in optB88-vdW and 0.29 (25%) in RPBE. In rev-vdW-DF2, all of them were too strong. RPBE's error is mostly that of NH₃ and two alkanes, which it binds too weakly or not at all. In rev-vdW-DF2, 7 differences between them of over 0.2 eV (0.61 on average) were 25% off, and 100% had the right sign. So rev-vdW-DF2 missed our pass mark (0.2 eV and 25%, with differences under 50% off and 85% right in sign). Trends between faces are barely tested. No measured case had a halogen, a precursor or a large ligand, or was on Mo or a compound."], "members": [{"member": "Ru(10-11)", "rev-vdW-DF2": 2.75, "r²SCAN+rVV10": 3.1, "optB88-vdW": 2.75, "RPBE": 4.71}, {"member": "Ru(10-15)", "rev-vdW-DF2": 2.9, "r²SCAN+rVV10": 3.19, "optB88-vdW": 2.94, "RPBE": 5.03}], "agreement": {"margin": 0.05, "all methods but RPBE": {"on_each_member's_sign": {"agree": 2, "disagree": 0}, "on_each_pair's_order": {"agree": 1, "disagree": 0}}, "all methods": {"on_each_member's_sign": {"agree": 2, "disagree": 0}, "on_each_pair's_order": {"agree": 1, "disagree": 0}}, "r²SCAN+rVV10 against rev-vdW-DF2": {"on_each_member's_sign": {"agree": 2, "disagree": 0}, "on_each_pair's_order": {"agree": 1, "disagree": 0}, "mean_difference": 0.32, "mean_absolute_difference_as_percent_of_the_mean_size": 11.3, "mean_absolute_difference_in_changes_between_members_as_percent_of_their_mean_size": 40.0}, "optB88-vdW against rev-vdW-DF2": {"on_each_member's_sign": {"agree": 2, "disagree": 0}, "on_each_pair's_order": {"agree": 1, "disagree": 0}, "mean_difference": 0.02, "mean_absolute_difference_as_percent_of_the_mean_size": 0.7, "mean_absolute_difference_in_changes_between_members_as_percent_of_their_mean_size": 26.7}, "RPBE against rev-vdW-DF2": {"on_each_member's_sign": {"agree": 2, "disagree": 0}, "on_each_pair's_order": {"agree": 1, "disagree": 0}, "mean_difference": 2.04, "mean_absolute_difference_as_percent_of_the_mean_size": 72.4, "mean_absolute_difference_in_changes_between_members_as_percent_of_their_mean_size": 113.3}}}]}